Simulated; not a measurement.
{"formula": "In2Te2S", "space_group": "I4_1md", "property": "relaxed structure and formation energy", "method": {"name": "r²SCAN+rVV10", "program": "dft", "known_error": "On compounds with a large volume per atom in our tests, it missed measured formation enthalpies by 0.06 eV per atom and volumes by 1.7% on average. Its competing phases and elements may have used one too. Put on one zero, their energies agreed within 0.13 meV per atom in nine of ten, but about one magnetic run in fifty ended in another state."}, "notes": ["A learned potential took the relaxation's first steps, and DFT finished it. No distortion of lower symmetry was looked for, except any that an order of spins or orbitals brings, so the crystal may be unstable against one.", "The values with spin–orbit coupling rest on a further run, with no atom moved. All the others leave it out.", "The hull is built from a list of measured and predicted phases of these elements, in the same method. Most of those were relaxed by a learned potential and then loosely by DFT, which in a few left the potential's cell as it was.", "The formation energy is relative to fcc In, trigonal Te and orthorhombic S₈.", "The gap in r²SCAN+rVV10 is typically 20 to 30% too narrow, by our tests."], "caution": "Some of these results are doubtful; see the notes after them.", "structure": {"cell": {"a": 7.837, "c": 12.942}, "sites": [["In", "8b", 0, 0.2445, 0], ["Te", "8b", 0, 0.2363, 0.2163], ["S", "4a", 0, 0, 0.6443]], "relaxed_in": "r²SCAN+rVV10", "before_relaxation": {"source": "a calculated one from the Alexandria database", "space_group": "I4_1md", "cell": {"a": 7.937, "c": 13.361}, "sites": [["In", "8b", 0, 0.2443, 0], ["Te", "8b", 0, 0.2367, 0.2126], ["S", "4a", 0, 0, 0.6481]]}}, "values": {"formation_energy_eV_per_atom": -0.411, "energy_above_hull_meV_per_atom": 126, "cohesive_energy_eV_per_atom": 3.09, "band_gap_eV": 1.47, "gap_is_direct": true, "least_direct_gap_eV": 1.47, "density_g_per_cm3": 4.32, "volume_Å3_per_atom": 39.75, "magnetic_order": "none", "formation_energy_with_spin_orbit_eV_per_atom": -0.408, "band_gap_with_spin_orbit_eV": 1.39, "least_direct_gap_with_spin_orbit_eV": 1.39, "dimensions_of_bonding": 3, "is_polar": true, "nearest_neighbours_Å": {"In–S": 2.43, "In–Te": 2.8}, "neighbours": {"In": "1 S at 2.43 Å and 3 Te (1 at 2.80 and 2 at 2.85 Å) [InSTe₃, with angles of 93, 98, 118 and 126°]", "Te": "3 In (1 at 2.80 and 2 at 2.85 Å)", "S": "2 In at 2.43 Å (111° apart)"}, "shortest_distances_of_other_pairs_Å": {"In–In": 3.83}, "lowest_mixture_of_other_formulas": [{"formula": "In2Te3", "space_group": "Cc", "share_of_atoms": 0.667, "formation_energy_eV_per_atom": -0.42, "structure_is_from": "our own calculations"}, {"formula": "In2S3", "space_group": "I4_1/amd", "share_of_atoms": 0.333, "formation_energy_eV_per_atom": -0.772, "structure_is_from": "the Materials Project"}], "energy_above_that_mixture_meV_per_atom": 126}, "notes_on_the_results": {"notes": ["In a separate calculation of its elastic constants at 0 K, a strain lowered the structure's energy, so it came out mechanically unstable. These values are for it undistorted.", "Through its 3 Te and 1 S, In shares an edge with 1 In, and corners with 5 In (In–S/Te–In 98 to 111°).", "Another structure of this formula, one from Alexandria in space group C2/m, lies 61 meV per atom below the crystal. That structure has a formation energy of −0.472 eV per atom and 34.7 Å³ per atom, and is listed with 10 atoms in its primitive cell. On its own mesh of k-points, that structure's gap is 1.5 eV in r²SCAN+rVV10.", "No moments survive from a start with parallel spins.", "The band gap is direct, at Γ."]}, "run_times": {"relaxation_and_ground_state": ["The learned potential PET-MAD, first guess at the structure, which DFT may not use (10 atoms): 13 s on 4 vCPUs (AMD EPYC).", "r²SCAN+rVV10 single point, 2 runs (10 atoms): 9 s (16 k-points) and 17 s (3×3×3 k-mesh, spin-polarised) on 4 vCPUs (AMD EPYC).", "r²SCAN+rVV10 relaxation (10 atoms, 3×3×3 k-mesh, 7 steps): 28 s on 4 vCPUs (AMD EPYC).", "r²SCAN+rVV10 relaxation (10 atoms, 5×5×5 k-mesh, 5 steps): 14 s on 16 vCPUs (AMD EPYC).", "r²SCAN+rVV10 single point with band energies, 2 runs (10 atoms, 3×3×3 k-mesh): 10 s (bands at 3 k-points) and 19 s (bands at 21 k-points) on 4 vCPUs (AMD EPYC).", "r²SCAN+rVV10+SOC single point with band energies (10 atoms, 16 k-points, bands at 7 k-points): 15 s on 16 vCPUs (AMD EPYC).", "Together these used 14 vCPU-minutes."]}}